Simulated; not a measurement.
{"formula": "Ca10Ge16B6O51", "space_group": "Pba2", "property": "a calculation that gave no result", "of": "relaxed structure and ground state", "method": {"name": "AM05", "program": "VASP 6.6.1", "in_general": "The crystal is relaxed with density functional theory in VASP, a plane-wave PAW code, using AM05, a GGA functional, with spin. DFT starts from a learned potential's guess (PET-MAD or PET-OMat) where that lies near the starting structure, and from the starting structure too where the guess goes far. A few collinear magnetic orders are tried wherever a moment survives, and the relaxation keeps the starting symmetry unless such an order lowers it. All this is at 0 K, for perfectly ordered crystals, without zero-point energy, spin–orbit coupling, a Hubbard U or long-range dispersion forces. VASP gives the energies, forces and stresses, and our own optimiser moves the atoms and the cell, with the stress corrected for the finite cutoff."}, "notes": ["Its times may leave out other runs that it had begun."], "structure": {"relaxed_in": null, "starting_structure": "a measured one from the Crystallography Open Database", "before_relaxation": {"space_group": "Pba2", "cell": {"a": 15.119, "b": 26.338, "c": 4.714}, "sites": [["Ca", "4c", 0.0071, 0.0986, 0], ["Ca", "4c", 0.1161, 0.7956, 0.0095], ["Ca", "4c", 0.138, 0.6457, 0.9988], ["Ca", "4c", 0.1468, 0.2235, 0.0119], ["Ca", "4c", 0.2459, 0.9247, 0.0261], ["Ge", "4c", 0.0088, 0.7155, 0.5107], ["Ge", "4c", 0.0412, 0.4223, 0.517], ["Ge", "4c", 0.0807, 0.3461, 0.018], ["Ge", "4c", 0.1074, 0.9942, 0.511], ["Ge", "4c", 0.147, 0.5252, 0.5138], ["Ge", "4c", 0.1885, 0.1293, 0.5162], ["Ge", "4c", 0.2154, 0.0493, 0.0168], ["Ge", "4c", 0.2147, 0.3232, 0.5212], ["B", "4c", 0.0198, 0.1785, 0.4807], ["B", "4c", 0.1249, 0.8808, 0.4898], ["B", "4c", 0.2007, 0.7227, 0.5388], ["O", "2a", 0, 0, 0.6728], ["O", "4c", 0.0018, 0.3822, 0.7872], ["O", "4c", 0.0064, 0.2285, 0.3211], ["O", "4c", 0.0176, 0.6677, 0.2529], ["O", "4c", 0.0253, 0.1812, 0.7718], ["O", "4c", 0.0499, 0.854, 0.3587], ["O", "4c", 0.057, 0.5561, 0.3537], ["O", "4c", 0.0675, 0.2891, 0.7823], ["O", "4c", 0.1031, 0.158, 0.3273], ["O", "4c", 0.1071, 0.47, 0.6805], ["O", "4c", 0.1112, 0.4007, 0.2461], ["O", "4c", 0.1114, 0.7183, 0.6914], ["O", "4c", 0.1118, 0.0413, 0.2458], ["O", "4c", 0.1161, 0.9351, 0.3399], ["O", "4c", 0.1291, 0.8822, 0.7827], ["O", "4c", 0.1448, 0.0909, 0.7845], ["O", "4c", 0.1466, 0.3016, 0.2507], ["O", "4c", 0.1763, 0.3639, 0.7859], ["O", "4c", 0.1844, 0.9942, 0.7861], ["O", "4c", 0.1877, 0.5651, 0.7825], ["O", "4c", 0.2009, 0.7224, 0.2555], ["O", "4c", 0.2032, 0.8576, 0.3379], ["O", "4c", 0.2208, 0.5046, 0.2487], ["O", "4c", 0.2399, 0.7699, 0.6934], ["O", "4c", 0.2451, 0.6028, 0.2493], ["O", "4c", 0.2478, 0.1779, 0.6922]]}}, "notes_on_the_results": {"notes": ["It was stopped before it finished."]}, "run_times": {"this_calculation": ["The learned potential PET-MAD, first guess at the structure, which DFT may not use (166 atoms): 63 s on 4 vCPUs (Intel Xeon).", "VASP, AM05 single point, unfinished (166 atoms, 4 k-points, spin-polarised, light settings): 10 h on 32 vCPUs (AMD EPYC).", "Together these used 320 vCPU-hours."]}}